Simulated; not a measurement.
{"formula": "CaAgSbTe3", "space_group": "P2_1/m", "property": "point defect", "of": {"defect": "Li on Ca's site"}, "method": {"name": "HSE06 supercell at one k-point, with the atoms held where r²SCAN+rVV10 left them after a search in PBEsol, and corrected for its size", "program": "VASP 6.6.1, with our DFT code for the band gap and the permittivities, and pydefect 0.10.1 for the correction"}, "notes": ["Charges from +1 to −1 were calculated, in a supercell of 48 atoms whose images lie 11.6 Å apart. There, at one mean-value k-point, away from Γ, VASP relaxed nine defect structures with PBEsol, and then, with r²SCAN+rVV10, the best at each charge that the defect held. A relaxation stops, often at its first step in the second functional, once it is predicted to gain under 4 meV more in the first or 8 meV in the second, and that gain is counted. One that runs out of steps may have up to 50 meV left. The size correction (after Kumagai and Oba) uses a static permittivity of 28 to 100 by axis.", "Only the nearest neighbours are listed, so longer bonds may be left out.", "A shallow level's depth isn't the hybrid's own, since the model takes its mass and permittivity from the study in r²SCAN.", "The remaining notes are on the crystal's structure and ground state.", "r²SCAN+rVV10 puts Cu's and Ag's filled d levels too high, so such a compound's gap is typically 0.6 to 1.1 eV too narrow, and can close.", "With spin–orbit coupling a gap in r²SCAN+rVV10 is usually too narrow, so it needn't be nearer the real one than the gap without."], "caution": "Some of these results are doubtful; see the notes after them.", "values": {"host_band_gap_eV": 1.22, "stable_charges": [0, -1], "transition_levels": [{"charges": "0/-1", "above_valence_band_eV": 0.0, "below_conduction_band_eV": 1.22, "kind": "shallow acceptor"}]}, "structure": {"cell": {"a": 8.771, "b": 4.334, "c": 9.632, "beta": 102}, "sites": [["Ag", "2e", 0.0758, 0.25, 0.0797], ["Ca", "2e", 0.1802, 0.25, 0.7575], ["Sb", "2e", 0.6698, 0.25, 0.6532], ["Te", "2e", 0.0972, 0.25, 0.3831], ["Te", "2e", 0.5792, 0.25, 0.3379], ["Te", "2e", 0.7372, 0.25, 0.9901]], "relaxed_in": "r²SCAN+rVV10", "starting_structure": "a calculated one from the Alexandria database"}, "ground_state": {"method": "r²SCAN+rVV10", "program": "our DFT code", "energy_above_hull_meV_per_atom": 73, "magnetic_order": "none"}, "notes_on_the_results": {"notes": ["VASP then ran HSE06 on two of the defect's structures and on the perfect cell, with the atoms held. Those are the states that were stable in r²SCAN or might become so, and the hybrid hasn't tested any other charge. The valence-band top is the perfect cell's highest level, moved by r²SCAN's step from its k-point to the true top, and the gap of 1.2 eV is HSE06's by our DFT code. These values leave out spin–orbit coupling, which narrows the ground state's gap by 0.22 eV.", "As the Fermi level rises through the gap, the defect's charge goes from 0 to −1. (0/−1) is shallow: no deeper state of its hole was found, and a hydrogen-like model with a calculated band mass of 0.52 free-electron masses binds it by under 0.01 eV. No positive state was found to be stable in the gap.", "Counting from the valence-band top, the study from r²SCAN+rVV10's energies, in the same gap, has (0/−1) shallow, under 0.01 eV from the valence-band top by a hydrogen-like model.", "At a charge of −1, it has 3 Ag at 2.90 to 3.25 Å and 4 Te at 3.01 to 3.16 Å, where Ca had 7 Te at 3.22 to 3.53 Å and 3 Ag at 3.41 to 3.70 Å (of which 3 Te are now 3.72 to 3.93 Å away), and lies 0.6 Å off the site.", "In HSE06 some of the charge is in a band at a charge of 0, so that state is left out.", "These further numbers aren't settled. A state at a charge of 0 isn't counted, since some of the charge is in a band. If it is counted, then by HSE06's own states, at 0 and −1, (0/−1) lies 0.04 eV inside the valence band. The energy of so spread a hole depends on the cell. At its one k-point, the perfect crystal's highest filled level lies 0.26 eV below the valence-band top, and the hole gains up to 0.09 eV by exchange with itself."], "on_the_method": {"known_error": "Only two deep acceptors' levels were checked, which were 0.06 and 0.13 eV deeper than measured."}}, "run_times": {"this_property": ["Our DFT code, r²SCAN single point, 2 runs (12 atoms): 12 s (30 k-points) and 23 s (120 k-points) on 4 vCPUs (AMD EPYC).", "Our DFT code, r²SCAN single point with band energies (12 atoms, 72 k-points, bands at 92 k-points): 21 s on 16 vCPUs (AMD EPYC).", "Our DFT code, r²SCAN single point with band energies, 3 runs (12 atoms): from 26 s (72 k-points, bands at 21 k-points) to 33 s (70 k-points, bands at 4 k-points) on 4 vCPUs, summing to 88 s.", "Our DFT code, HSE06 single point with band energies (12 atoms, 48 k-points, bands at 4 k-points): 3.1 min on 16 vCPUs (AMD EPYC).", "Our DFT code, HSE06 single point (12 atoms, 48 k-points): 1.9 min on 16 vCPUs (AMD EPYC).", "Our DFT code, r²SCAN DFPT Γ-point phonons, permittivity and Born charges with their ground state (12 atoms, 72 k-points, 216-point k-mesh for the density and further k-points of its own for the field's response): 8.4 min on 16 vCPUs (Intel Xeon).", "pydefect, finite-size charge corrections, 8 runs: 2 to 3 s each on 4 vCPUs, summing to 18 s.", "Its runs, timed or not, include those on the perfect crystal, and the semilocal search for the defect's structures."]}}